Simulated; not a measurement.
{"formula": "Pt2AuS4", "space_group": "P2/m", "property": "electric field gradients and quadrupole couplings", "method": {"name": "r²SCAN", "program": "dft", "known_error": "These runs use's own PAW data, which differ from the ground state's."}, "notes": ["The gradients are for atoms at rest. Vzz is the tensor's principal value of largest size. A coupling is the size of eQVzz/h, for the isotope's tabulated quadrupole moment Q (Stone, IAEA, INDC(NDS)-0833, 2021). A site's number counts its element's sites in the structure's order.", "Spin–orbit coupling is left out, which can move the gradients at and beside Pt and Au. In our tests it moved some heavy elements' by next to nothing, and Bi's in Bi₂Se₃ by over half."], "caution": "Some of these results are doubtful; see the notes after them.", "structure": {"cell": {"a": 6.315, "b": 7.103, "c": 6.705, "beta": 116.1}, "sites": [["Pt", "1a", 0, 0, 0], ["Pt", "1g", 0.5, 0, 0.5], ["Pt", "2j", 0.5, 0.2466, 0], ["Au", "2n", 0.238, 0.5, 0.4244], ["S", "2m", 0.2328, 0, 0.7939], ["S", "2n", 0.2519, 0.5, 0.7857], ["S", "4o", 0.2946, 0.221, 0.2262]], "relaxed_in": "r²SCAN", "starting_structure": "a guess, made by putting other elements into another crystal's structure, and relaxing or resizing it with learned potentials"}, "values": {"sites": {"Pt1": {"Vzz_1e21_V_per_m2": null}, "Pt2": {"Vzz_1e21_V_per_m2": null}, "Pt3": {"Vzz_1e21_V_per_m2": null}, "Au": {"Vzz_1e21_V_per_m2": -23.8, "asymmetry": 0.8, "Vzz_axis": "along c (towards a neighbouring S)", "isotope": "197Au", "quadrupole_coupling_size_MHz": 315, "highest_NQR_line_MHz": 174}, "S1": {"Vzz_1e21_V_per_m2": -5.76, "asymmetry": 0.23, "isotope": "33S", "quadrupole_coupling_size_MHz": 9.66, "highest_NQR_line_MHz": 4.87}, "S2": {"Vzz_1e21_V_per_m2": -10.7, "asymmetry": 0.02, "isotope": "33S", "quadrupole_coupling_size_MHz": 18.0, "highest_NQR_line_MHz": 8.99}, "S3": {"Vzz_1e21_V_per_m2": -5.9, "asymmetry": 0.25, "isotope": "33S", "quadrupole_coupling_size_MHz": 9.89, "highest_NQR_line_MHz": 5.0}}}, "ground_state": {"method": "r²SCAN", "program": "dft", "energy_above_hull_meV_per_atom": 58, "magnetic_order": "none"}, "notes_on_the_results": {"notes": ["In 10²¹ V/m², Vzz comes out as −9.41 (asymmetry 0.30) at Pt1, +19.5 (asymmetry 0.30) at Pt2 and −5.93 (asymmetry 0.58) at Pt3. That isn't given as a value, since it's what is left of large parts that cancel, on which our codes have disagreed.", "By Löwdin's projections in the DFT code, Au's d orbitals hold 9.69 electrons, and dxy + dx²−y² − (dxz + dyz)/2 − dz² is +0.05, with z along the axis of Vzz. These counts move charge from anions to cations, so they compare only between sites with like neighbours, and to about 0.03 electron. A positive imbalance makes Vzz more positive, but uneven p orbitals, which aren't counted, often outweigh it.", "The gradient at Au is less sure than the known error says. Those of linear gold(I) were 11 to 38% too small, and those of square-planar gold(III) up to 1.9 mm/s off, most of all where the measured one is near zero.", "Where the asymmetry is near 1, Vzz's sign and axis say little.", "The remaining notes are on the crystal's structure and ground state.", "In r²SCAN, a gap as narrow as this crystal's is often half the real one, or less."]}, "run_times": {"this_property": ["r²SCAN single point with electric field gradients (14 atoms, 144 k-points): 20 s on 4 vCPUs (Intel Xeon).", "r²SCAN single point (14 atoms, 144 k-points): 39 s on 4 vCPUs (AMD EPYC).", "Together these used 3.9 vCPU-minutes."]}}